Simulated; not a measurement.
{"material": "amorphous Hf₀.₈Al₀.₂O₁.₉ on Si₃Ge", "family": "amorphous insulators on silicon, germanium and other cubic channels", "design": {"channel": "Si3Ge", "host": "Hf", "guest": "Al", "share": 0.2, "nitrogen": 0}, "what": "one cell of amorphous Hf₀.₈Al₀.₂O₁.₉", "formula": "Al8Hf32O76", "method": "Quenched from the melt with the learned potential PET-MAD, which also gave the vibrations, and relaxed with its cell in r²SCAN (our DFT code). The gap with vibrations is from one snapshot, so its difference from the gap at rest is noisy. A gap is at Γ. It passes over one filled level for every 20 anions, and up to as many empty ones that are spread over fewer than ten atoms. The optical permittivity is from r²SCAN in VASP.", "check_against_measurements": {"summary": "This method failed its check, against internal photoemission from one group on 12 channels and photoemission from seven groups on silicon. Between channels, a change in the insulator's conduction edge over the channel's valence edge was 0.68 eV off (root mean square), where 0.5 was allowed and predicting no change gives 0.70. A change of insulator was 0.69 eV off for electrons, against 0.64, and 0.87 for holes, against 0.92. Without silica, both were about twice as far off as predicting no change. Against internal photoemission, the conduction edges of insulators other than silica lay 0.5 eV too low on silicon, on average, and 0.5 eV too high on germanium. Barriers for holes were 0.7 eV too high on average, and Al₂O₃'s and HfO₂'s on silicon 0.9 to 2.3 eV too high. Nine of the alloy channels weren't compared, SiGe among them. The channel's gap, which the barrier for electrons subtracts, is unchecked, as are the density, the permittivity and the bonds.", "properties": {}}, "caveats": ["By our own rule, a cell is partly crystallised if its cations' strongest Bragg peak is over half a perfect crystal's. Glassy ones have 0.15 to 0.4 of it, and some lie between.", "The hybrid's gaps of these glasses can miss those of real films by about 2 eV either way. Silica's is 9.9 eV against a measured 8.9 (Afanas'ev and Stesmans, 2000)."], "quench_ps": 14.7, "partly_crystallised": false, "density_g_cm3": 7.856, "optical_permittivity_zz": 3.791, "gap_ev": {"r2scan": 4.603, "hse06": 5.686, "dielectric_dependent_pbe0": 6.573, "dielectric_dependent_pbe0_with_vibrations": 6.382}, "cations": {"Al": {"anions_around": 4.25, "median_bond_angstrom": 1.78}, "Hf": {"anions_around": 6.25, "median_bond_angstrom": 2.112}}, "largest_force_left_ev_angstrom": 0.019, "structure_from_learned_potential": {"lattice_angstrom": [[11.477, 0.0, 0.0], [0.0, 11.477, 0.0], [0.0, 0.0, 11.477]], "sites_fractional": [["O", 0.1512, 0.9617, 0.3769], ["Al", 0.1158, 0.2766, 0.8576], ["O", 0.9841, 0.8923, 0.2118], ["O", 0.0131, 0.4976, 0.4021], ["Hf", 0.8681, 0.5741, 0.0301], ["O", 0.6974, 0.9823, 0.5821], ["Hf", 0.1556, 0.7279, 0.761], ["O", 0.7489, 0.7824, 0.3362], ["Hf", 0.2666, 0.4853, 0.6684], ["O", 0.7729, 0.6414, 0.8747], ["O", 0.3314, 0.438, 0.2841], ["Hf", 0.0549, 0.042, 0.2551], ["O", 0.4349, 0.4957, 0.5827], ["Hf", 0.7166, 0.8111, 0.9435], ["O", 0.9549, 0.4928, 0.8844], ["O", 0.2114, 0.8048, 0.1163], ["Hf", 0.493, 0.6752, 0.6671], ["Hf", 0.2902, 0.0547, 0.4463], ["O", 0.5693, 0.7086, 0.963], ["Hf", 0.1421, 0.6234, 0.4447], ["O", 0.1558, 0.4172, 0.8058], ["O", 0.5658, 0.9261, 0.4273], ["O", 0.35, 0.2583, 0.146], ["O", 0.4019, 0.0611, 0.3068], ["O", 0.6642, 0.5784, 0.1023], ["Hf", 0.2211, 0.9368, 0.0169], ["O", 0.5029, 0.1637, 0.8412], ["O", 0.1404, 0.6048, 0.2613], ["Hf", 0.688, 0.8112, 0.4942], ["O", 0.6209, 0.1476, 0.3847], ["O", 0.0407, 0.7552, 0.4373], ["Hf", 0.4603, 0.9742, 0.8309], ["O", 0.1324, 0.6036, 0.627], ["O", 0.312, 0.6685, 0.4119], ["O", 0.921, 0.3332, 0.675], ["O", 0.9376, 0.0487, 0.407], ["O", 0.3451, 0.9036, 0.4933], ["Hf", 0.0243, 0.9093, 0.5019], ["Hf", 0.4715, 0.2346, 0.2849], ["O", 0.7797, 0.1247, 0.7501], ["O", 0.3291, 0.2422, 0.4295], ["Hf", 0.4606, 0.2969, 0.5666], ["Hf", 0.8702, 0.2741, 0.0771], ["O", 0.5497, 0.1138, 0.154], ["Al", 0.1064, 0.4995, 0.933], ["Al", 0.5846, 0.0581, 0.5085], ["Hf", 0.8, 0.157, 0.337], ["O", 0.6168, 0.9683, 0.9103], ["O", 0.7552, 0.4714, 0.4102], ["O", 0.777, 0.299, 0.2352], ["O", 0.3438, 0.3149, 0.7045], ["Al", 0.3559, 0.2106, 0.8181], ["O", 0.0406, 0.5561, 0.074], ["O", 0.7891, 0.8645, 0.7905], ["Hf", 0.9775, 0.1871, 0.5944], ["Al", 0.8058, 0.9847, 0.6945], ["O", 0.3116, 0.0659, 0.7676], ["O", 0.8691, 0.5376, 0.2105], ["O", 0.4509, 0.8121, 0.2639], ["O", 0.5531, 0.5592, 0.7705], ["Al", 0.4069, 0.7927, 0.4138], ["Hf", 0.6768, 0.0556, 0.0488], ["O", 0.7495, 0.1962, 0.9812], ["Hf", 0.545, 0.9664, 0.2588], ["Hf", 0.2108, 0.6363, 0.1038], ["O", 0.7874, 0.4196, 0.0406], ["O", 0.9909, 0.72, 0.7838], ["O", 0.5513, 0.3628, 0.1897], ["O", 0.8598, 0.8202, 0.5646], ["O", 0.1472, 0.0841, 0.5628], ["O", 0.8421, 0.2469, 0.4838], ["O", 0.4537, 0.1145, 0.5604], ["O", 0.61, 0.2758, 0.6422], ["Hf", 0.1483, 0.016, 0.7255], ["Hf", 0.179, 0.2551, 0.1088], ["O", 0.8091, 0.9482, 0.0316], ["O", 0.9544, 0.01, 0.6491], ["O", 0.171, 0.1816, 0.2818], ["O", 0.8586, 0.5401, 0.6436], ["O", 0.065, 0.2935, 0.4923], ["Hf", 0.8403, 0.7091, 0.7048], ["O", 0.1776, 0.6392, 0.9215], ["Hf", 0.6992, 0.4658, 0.2436], ["Al", 0.8691, 0.4438, 0.7669], ["O", 0.7329, 0.0143, 0.2388], ["Hf", 0.6227, 0.5277, 0.9159], ["O", 0.2461, 0.2266, 0.9254], ["Hf", 0.4292, 0.5257, 0.4019], ["O", 0.2389, 0.4607, 0.4939], ["O", 0.6717, 0.7133, 0.64], ["O", 0.1429, 0.0729, 0.0915], ["O", 0.4971, 0.4171, 0.9591], ["Hf", 0.1838, 0.3373, 0.3745], ["O", 0.3859, 0.6086, 0.1075], ["O", 0.0685, 0.1716, 0.7613], ["Hf", 0.4034, 0.4241, 0.102], ["O", 0.1598, 0.8942, 0.8611], ["O", 0.5146, 0.3628, 0.4132], ["O", 0.2278, 0.4387, 0.042], ["O", 0.1372, 0.8615, 0.6377], ["Hf", 0.886, 0.4255, 0.5039], ["O", 0.7307, 0.4, 0.822], ["O", 0.3219, 0.641, 0.7261], ["Al", 0.0181, 0.5104, 0.2378], ["O", 0.0314, 0.286, 0.9903], ["O", 0.0824, 0.3679, 0.2199], ["Hf", 0.5362, 0.698, 0.1439], ["O", 0.3845, 0.9478, 0.9805], ["O", 0.8284, 0.7397, 0.0681], ["O", 0.5522, 0.5804, 0.2878], ["Hf", 0.6658, 0.2374, 0.7975], ["O", 0.5173, 0.7107, 0.4885], ["O", 0.6204, 0.8611, 0.124], ["Hf", 0.8212, 0.8591, 0.1966], ["O", 0.9242, 0.15, 0.1953], ["O", 0.4717, 0.837, 0.7352]]}, "structure_after_r2scan": {"lattice_angstrom": [[11.276, 0.055, 0.287], [0.055, 11.738, 0.042], [0.287, 0.042, 11.415]], "sites_fractional": [["O", 0.1559, 0.9694, 0.3787], ["Al", 0.1144, 0.2791, 0.8564], ["O", 0.0167, 0.9086, 0.1642], ["O", 0.0076, 0.5007, 0.4052], ["Hf", 0.8641, 0.5756, 0.0346], ["O", 0.6939, 0.9789, 0.5854], ["Hf", 0.1534, 0.729, 0.7586], ["O", 0.7755, 0.7956, 0.3336], ["Hf", 0.2666, 0.4854, 0.6606], ["O", 0.7697, 0.6445, 0.8757], ["O", 0.3312, 0.427, 0.2785], ["Hf", 0.0628, 0.0486, 0.2569], ["O", 0.4346, 0.4782, 0.5746], ["Hf", 0.7172, 0.8111, 0.9496], ["O", 0.9532, 0.4955, 0.8869], ["O", 0.2273, 0.7861, 0.1144], ["Hf", 0.4914, 0.6977, 0.6723], ["Hf", 0.2948, 0.0543, 0.4538], ["O", 0.5639, 0.7143, 0.9687], ["Hf", 0.1388, 0.6231, 0.4415], ["O", 0.1535, 0.4167, 0.8011], ["O", 0.5797, 0.9296, 0.4188], ["O", 0.3536, 0.2552, 0.1391], ["O", 0.4053, 0.0598, 0.3085], ["O", 0.6691, 0.5808, 0.0996], ["Hf", 0.1818, 0.921, 0.0306], ["O", 0.495, 0.1621, 0.8448], ["O", 0.1443, 0.5976, 0.2587], ["Hf", 0.6969, 0.8152, 0.4907], ["O", 0.6226, 0.1478, 0.39], ["O", 0.0554, 0.7643, 0.43], ["Hf", 0.4502, 0.9787, 0.8507], ["O", 0.1308, 0.6063, 0.6238], ["O", 0.3165, 0.6631, 0.4141], ["O", 0.9108, 0.3321, 0.6841], ["O", 0.9272, 0.0228, 0.3895], ["O", 0.3473, 0.9028, 0.4955], ["Hf", 0.0233, 0.9105, 0.5035], ["Hf", 0.4722, 0.2312, 0.2763], ["O", 0.7515, 0.1228, 0.7658], ["O", 0.3307, 0.2396, 0.4256], ["Hf", 0.4683, 0.2938, 0.5605], ["Hf", 0.8697, 0.2751, 0.0832], ["O", 0.5544, 0.1115, 0.1519], ["Al", 0.1064, 0.4978, 0.9314], ["Al", 0.5834, 0.0518, 0.5085], ["Hf", 0.8004, 0.153, 0.3404], ["O", 0.6067, 0.9636, 0.9273], ["O", 0.7536, 0.4586, 0.4149], ["O", 0.7733, 0.2947, 0.2441], ["O", 0.3388, 0.3087, 0.6948], ["Al", 0.3506, 0.2058, 0.8073], ["O", 0.0405, 0.5533, 0.0752], ["O", 0.7832, 0.8646, 0.7892], ["Hf", 0.9797, 0.1916, 0.6062], ["Al", 0.7912, 0.9915, 0.7032], ["O", 0.3047, 0.0636, 0.7675], ["O", 0.8656, 0.5417, 0.218], ["O", 0.4522, 0.8115, 0.2671], ["O", 0.5408, 0.5726, 0.7704], ["Al", 0.4041, 0.788, 0.4169], ["Hf", 0.6882, 0.0592, 0.0427], ["O", 0.753, 0.2043, 0.9836], ["Hf", 0.5484, 0.9619, 0.254], ["Hf", 0.2174, 0.6252, 0.0961], ["O", 0.7928, 0.4196, 0.0589], ["O", 0.9874, 0.7155, 0.7873], ["O", 0.5537, 0.362, 0.1793], ["O", 0.8677, 0.8169, 0.5624], ["O", 0.1435, 0.0875, 0.569], ["O", 0.8511, 0.2353, 0.4853], ["O", 0.452, 0.1134, 0.5631], ["O", 0.6094, 0.2864, 0.6506], ["Hf", 0.1407, 0.0145, 0.734], ["Hf", 0.1805, 0.2546, 0.1043], ["O", 0.8184, 0.9482, 0.0192], ["O", 0.941, 0.0179, 0.6484], ["O", 0.1689, 0.185, 0.2819], ["O", 0.8616, 0.5408, 0.6444], ["O", 0.0647, 0.3019, 0.5013], ["Hf", 0.8406, 0.71, 0.7027], ["O", 0.1797, 0.6344, 0.9145], ["Hf", 0.6994, 0.4611, 0.2461], ["Al", 0.8695, 0.45, 0.7709], ["O", 0.7386, 0.0166, 0.2256], ["Hf", 0.6158, 0.5395, 0.9091], ["O", 0.245, 0.2323, 0.9207], ["Hf", 0.4214, 0.5112, 0.3976], ["O", 0.2379, 0.462, 0.4866], ["O", 0.6745, 0.7173, 0.6398], ["O", 0.1509, 0.0804, 0.0902], ["O", 0.5103, 0.4041, 0.9448], ["Hf", 0.1848, 0.3362, 0.3715], ["O", 0.3961, 0.5931, 0.1055], ["O", 0.0618, 0.1703, 0.7719], ["Hf", 0.4094, 0.4148, 0.09], ["O", 0.1424, 0.891, 0.8655], ["O", 0.52, 0.3572, 0.4006], ["O", 0.2329, 0.4368, 0.034], ["O", 0.1322, 0.867, 0.6413], ["Hf", 0.8834, 0.4198, 0.5082], ["O", 0.7275, 0.4123, 0.8293], ["O", 0.3201, 0.6424, 0.7101], ["Al", 0.0169, 0.5097, 0.239], ["O", 0.0321, 0.2936, 0.9931], ["O", 0.0817, 0.3686, 0.2227], ["Hf", 0.5366, 0.6945, 0.1491], ["O", 0.35, 0.9512, 0.9873], ["O", 0.8416, 0.7434, 0.0661], ["O", 0.5535, 0.579, 0.2932], ["Hf", 0.6525, 0.2528, 0.8093], ["O", 0.5221, 0.7278, 0.4952], ["O", 0.6355, 0.8499, 0.1304], ["Hf", 0.8425, 0.8689, 0.1855], ["O", 0.9314, 0.1542, 0.1981], ["O", 0.4635, 0.8454, 0.7506]]}, "run_times": ["r²SCAN and HSE06 on the channel's crystal in our DFT code (8 atoms): 120 s on 16 vCPUs (Intel Xeon).", "melt, quench and vibrations of the glass with PET-MAD, 6 runs (116 atoms): 1,861 to 2,797 s each on 4 vCPUs (AMD EPYC).", "r²SCAN relaxation of the glass in our DFT code, 6 runs (116 atoms): 190 to 754 s each on 16 vCPUs (AMD EPYC, Intel Xeon).", "levels of the glass in our DFT code, once with HSE06 and twice with dielectric-dependent PBE0, 6 runs (116 atoms): 586 to 992 s each on 16 vCPUs (AMD EPYC, Intel Xeon).", "melt and quench of the insulator on the channel with PET-MAD, 10 runs (220 atoms): 552 to 1,518 s each on 16 vCPUs (AMD EPYC, Intel Xeon).", "r²SCAN relaxation of the stack in our DFT code, 10 runs (220 atoms): 154 to 469 s each on 16 vCPUs (AMD EPYC, Intel Xeon)."]}